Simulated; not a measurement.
{"formula": "Sr2RhTaO6", "space_group": "I4/m", "property": "point defect", "of": {"defect": "O vacancy", "site": ["O", "8h", 0.2157, 0.2913, 0]}, "method": {"name": "DD-RSH-CAM supercell at one k-point, with the atoms held where r²SCAN left them after a search in PBEsol, and corrected for its size", "program": "VASP 6.6.1, with our DFT code for the band gap and the permittivities, and pydefect 0.10.1 for the correction", "known_error": "Seven anion vacancies' levels were 0.2 eV from measured ones on average."}, "notes": ["The remaining notes are on the crystal's structure and ground state.", "In our tests on compounds of Rh, Ir, Pd, Pt or Au with oxygen or a halogen, the gap in r²SCAN was typically 30 to 50% narrower than HSE06's, which may itself be too wide."], "caution": "Some of these results are doubtful; see the notes after them.", "values": {"host_band_gap_eV": 4.22, "stable_charges": [2, 1, 0], "further_charges_may_be_stable": true, "transition_levels": [{"charges": "+2/+1", "above_valence_band_eV": 1.24, "below_conduction_band_eV": 2.98}, {"charges": "+1/0", "above_valence_band_eV": 2.38, "below_conduction_band_eV": 1.84}]}, "structure": {"cell": {"a": 5.593, "c": 8.001}, "sites": [["Sr", "4d", 0, 0.5, 0.25], ["Rh", "2a", 0, 0, 0], ["Ta", "2b", 0, 0, 0.5], ["O", "4e", 0, 0, 0.2534], ["O", "8h", 0.2157, 0.2913, 0]], "relaxed_in": "r²SCAN", "starting_structure": "a calculated one, made by putting other elements into a structure from the Materials Project or the Crystallography Open Database and relaxing it with the learned potential PET-OMat"}, "ground_state": {"method": "r²SCAN", "program": "our DFT code", "energy_above_hull_meV_per_atom": 0, "magnetic_order": "none"}, "notes_on_the_results": {"notes": ["Charges from +2 to 0 were calculated, in a supercell of 60 atoms whose images lie 9.7 Å apart. There, at one mean-value k-point, away from Γ, VASP relaxed eight defect structures with PBEsol, and then, with r²SCAN, the best at each charge that the defect held. A relaxation stops, often at its first step in the second functional, once it is predicted to gain under 4 meV more in the first or 8 meV in the second, and that gain is counted. One that runs out of steps may have up to 50 meV left. The size correction (after Kumagai and Oba) uses a static permittivity of 18 to 21 by axis. Of two sites it is on the one that is lowest at a charge of +2, by 0.08 eV in PBEsol. Its other charges were started only there, and on another site its levels may differ.", "VASP then ran DD-RSH-CAM on three of the defect's structures and on the perfect cell, with the atoms held. Those are the states that were stable in r²SCAN or might become so, and the hybrid hasn't tested any other charge. The valence-band top is the perfect cell's highest level, moved by r²SCAN's step from its k-point to the true top, and the gap of 4.2 eV is DD-RSH-CAM's by our DFT code. These values leave out spin–orbit coupling, which narrows the ground state's gap by 0.04 eV. DD-RSH-CAM's share of exact exchange falls from 100% at short range to 18% at long range, which is the inverse of the crystal's electronic permittivity, and is half way between at 0.3 Å. Where a band edge is made of d levels whose shell isn't full, DD-RSH-CAM's gap can be far too wide: by 1 to 3 eV in the monoxides from MnO to NiO (Liu et al., 2020, J. Phys.: Condens. Matter 32, 015502). In our tests it is 0.7 eV too wide in TiO₂, whose shell is empty, and in LiCoO₂, whose cobalt has no moment, it is 6.5 eV where HSE06 gives 4.2.", "As the Fermi level rises through the gap, the defect's charge goes from +2 to +1, then 0. (+2/+1) lies 1.24 eV above the valence-band top and 2.98 eV below the conduction-band bottom. (+1/0) lies 2.38 eV above the valence-band top and 1.84 eV below the conduction-band bottom. No negative state was found to be stable in the gap.", "Counting from the valence-band top, the study from r²SCAN's energies, in HSE06's gap of 3.0 eV, has (+2/+1) at 0.69 eV; (+1/0) at 1.38 eV. That puts (+2/+1) 2.33 eV and (+1/0) 1.64 eV below HSE06's conduction-band bottom.", "At a charge of +2, its nearest Ta (at first 1.97 Å away) moves about 0.15 Å outwards, and its nearest Rh (at first 2.03 Å away) moves by under 0.05 Å on average. At a charge of +1, with one unpaired electron and 78% of the atoms' spin on one Rh, its nearest Ta (at first 1.97 Å away) moves about 0.15 Å outwards, and its nearest Rh (at first 2.03 Å away) moves about 0.15 Å inwards. At a charge of 0, its nearest Ta (at first 1.97 Å away) moves about 0.05 Å outwards, and its nearest Rh (at first 2.03 Å away) moves about 0.35 Å inwards.", "At a charge of +2, DD-RSH-CAM leaves a force of 1.4 eV/Å, net of any in the perfect cell, on an atom, so that state might gain up to some tenths of an eV by relaxing.", "No run was made at a negative charge, since the search stops where PBEsol shows no level of the defect's own for more electrons, so such a state isn't ruled out.", "Another form of this crystal is 1 meV per atom lower, so this one may be unstable to a distortion that this supercell can't hold."]}, "run_times": {"this_property": ["Our DFT code, r²SCAN DFPT permittivity and Born charges with their ground state (10 atoms, 5×5×5 k-mesh, further k-points of its own for the field's response): 17 s on 16 vCPUs (AMD EPYC).", "Our DFT code, RPA@r²SCAN dielectric matrix at one q-point with its ground state (10 atoms, 4 k-points, 1,123 empty bands, 150 eV screening cutoff): 13 s on 16 vCPUs (AMD EPYC).", "Our DFT code, DD-RSH-CAM single point (10 atoms, 4×4×4 k-mesh): 20 s on 16 vCPUs (AMD EPYC).", "Our DFT code, DD-RSH-CAM's screened stand-in single point with band energies (10 atoms, 4×4×4 k-mesh, bands at 3 k-points): 25 s on 16 vCPUs (AMD EPYC).", "Our DFT code, HSE06 single point with band energies (10 atoms, 4×4×4 k-mesh, bands at 3 k-points): 24 s on 16 vCPUs (AMD EPYC).", "Our DFT code, r²SCAN single point with band energies (10 atoms, 6×6×6 k-mesh, bands at 4 k-points): 12 s on 4 vCPUs (AMD EPYC).", "Our DFT code, r²SCAN DFPT Γ-point phonons, permittivity and Born charges with their ground state (10 atoms, 5×5×5 k-mesh, further k-points of its own for the field's response): 26 s on 16 vCPUs (AMD EPYC).", "pydefect, finite-size charge corrections, 9 runs: 2 s each on 4 vCPUs (AMD EPYC), summing to 18 s.", "Its runs, timed or not, include those on the perfect crystal, and the semilocal search for the defect's structures."]}}